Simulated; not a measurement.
{"formula": "Ti5AgGa3", "space_group": "P6_3/mcm", "property": "a calculation that gave no result", "of": {"calculation": "the spins' linear response", "settings": {"transition": "Curie", "functional": "r2SCAN"}}, "method": {"name": "the spins' linear response, for the crystal as relaxed in r²SCAN", "program": "dft"}, "notes": ["The remaining notes are on the crystal's structure and ground state.", "r²SCAN can give a metal moments that are too large, or that the real one lacks, and can choose the wrong order."], "caution": "The crystal's structure or ground state is in some doubt; see the notes after the results.", "structure": {"cell": {"a": 7.868, "c": 5.419}, "sites": [["Ti", "4d", "1/3", "2/3", 0], ["Ti", "6g", 0.3243, 0, 0.25], ["Ag", "2b", 0, 0, 0], ["Ga", "6g", 0.6526, 0, 0.25]], "relaxed_in": "r²SCAN", "starting_structure": "a calculated one from the Alexandria database"}, "ground_state": {"method": "r²SCAN", "program": "dft", "energy_above_hull_meV_per_atom": 71, "magnetic_order": "ferromagnetic"}, "notes_on_the_results": {"notes": ["The calculation in r²SCAN gave no ordering temperature. In this calculation the moments die, so there is nothing to couple.", "The remaining notes are on the crystal's structure and ground state.", "In its magnetic order, a distortion shifts atoms by up to 0.02 Å, which is averaged out in the structure that is given."]}, "run_times": {"this_calculation": ["r²SCAN single point (18 atoms, 80 k-points, spin-polarised, light settings): 23 s on 4 vCPUs (Intel Xeon)."]}}